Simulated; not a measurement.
{"formula": "IrB", "space_group": "Cmcm", "property": "optical response and colour of a metal", "method": {"name": "r²SCAN", "program": "dft", "known_error": "In our tests on 21 metals, its reflectance near 633 nm missed the measured one by 4 percentage points in the median, but by 19 to 28 in copper, TiN and AuAl₂, and in an earlier test by 38 in VN."}, "notes": ["The spectrum is that of independent particles, without local fields or spin–orbit coupling. The free electrons' damping isn't calculated, but taken as 0.1 eV. The transitions between bands are smeared by 0.1 eV, and their lifetimes, which would smooth peaks and dips, are left out.", "A reflectance is a flat surface's at normal incidence, and the colour is that of its mirror reflection in daylight. They and ε are means over polarisations. The film is free-standing and has that mean ε, and the sunlight is AM1.5G. The sphere is far smaller than the wavelength, and a value for a range is a mean over photon energy.", "The lowest plasmon is taken as the first energy at which ε₁ rises through zero with an ε₂ under 2, or under 5 if that zero is sharp."], "caution": "The crystal's structure or ground state is in some doubt; see the notes after the results.", "values": {"unscreened_plasma_energy_of_free_electrons_eV": 3.68, "least_unscreened_plasma_energy_over_polarisations_eV": 2.87, "polarisation_of_plasmon_and_onset": "along a", "lowest_plasmon_eV": null, "interband_onset_eV": null, "reflectance_percent": {"450 nm": 48, "550 nm": 48, "633 nm": 47, "650 nm": 47}, "permittivity_at_633_nm": {"ε1": 18, "ε2": 17}, "interband_ε2": {"0.5 eV": 6.9, "0.75 eV": 6.6, "1 eV": 6.7, "1.25 eV": 7.0, "1.5 eV": 11, "2 eV": 17, "3 eV": 20, "5 eV": 17}, "colour_CIELAB": {"L*": 75, "a*": 1, "b*": -1, "C*": 1}, "sunlight_absorbed_by_an_opaque_piece_percent": 54, "daylight_through_a_10_nm_film_percent": 23, "width_of_hyperbolic_range_eV": 0.0, "absorption_of_a_small_sphere_in_water_um2_per_um3": {"400 to 700 nm": 7.3, "700 to 1350 nm": 2.9}, "mean_interband_ε2_from_800_to_2500_nm": 7.4}, "structure": {"cell": {"a": 3.984, "b": 5.853, "c": 3.944}, "sites": [["Ir", "4c", 0, 0.2466, 0.25], ["B", "4c", 0, 0.6057, 0.25]], "relaxed_in": "r²SCAN", "starting_structure": "a guess, made by putting other elements into another crystal's structure, and relaxing or resizing it with learned potentials"}, "ground_state": {"method": "r²SCAN", "program": "dft", "energy_above_hull_meV_per_atom": 0, "magnetic_order": "none"}, "notes_on_the_results": {"notes": ["The free electrons' plasma energy is 3.68 eV (4.3 along a, 2.9 along b and 3.7 along c). The plasmon is given for light polarised along a, where the crystal conducts best. That polarisation's ε₁ first rises through zero at 0.85 eV, but with an ε₂ of 9.7 that is too damped to count as a plasmon. That polarisation has no plasmon up to 24 eV.", "Up to 8 eV, the mean ε₂ of the transitions between bands has local peaks of 20 at 2.9 eV and 17 at 5.0 eV. For light polarised along a, the ε₂ of the transitions between bands is already over 1 at 0.3 eV, the lowest energy that is looked at, so no onset is given.", "At 633 nm, depending on the polarisation, it reflects 51% along a, 42% along b and 49% along c, a contrast of 9 points.", "Between 0.5 and 5 eV, a small sphere of it in water absorbs with its most prominent peak at 0.77 eV, where its cross-section for each volume is 6.2 μm² per μm³ and ε is −5.2 + 11i for the polarisation that absorbs most. By 5 eV that cross-section has risen further, to 28. The sphere's plasmon needs ε₁ near −3.5 and a small ε₂.", "From 5.01 eV to 5.63 eV, ε₁ is negative for one polarisation and positive for another, and that is the widest of several such stretches. But to count as hyperbolic it has to be larger in size than ε₂ in both, and no such range is 0.05 eV wide. Within that stretch it comes nearest at 5.26 eV, where ε is 0.03 + 14i along a, −5.1 + 19i along b and 4.4 + 16i along c.", "The remaining notes are on the crystal's structure and ground state.", "The crystal's relaxation began in space group Pnma with 8 atoms in the primitive cell, and ended within 0.03 Å of the higher symmetry of space group Cmcm.", "Learned potentials relaxed some other structures of this formula and put them higher, and DFT didn't calculate them, so one may still be lower."]}, "run_times": {"this_property": ["r²SCAN single point with independent-particle optics (4 atoms, 1,296 k-points, 26 empty bands): 5.7 min on 4 vCPUs (AMD EPYC)."]}}